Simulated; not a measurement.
{"formula": "InNbO4", "space_group": "P2/c", "property": "the elastic constants, and the bulk, shear and Young's moduli", "method": {"name": "small strains, starting from the crystal as relaxed in revPBE+D3", "program": "our DFT code", "run_in": "revPBE+D3", "as_run": ["Our DFT code strained the relaxed crystal, in revPBE+D3."], "in_general": "The cell is strained slightly along each independent direction, its atoms are relaxed, and the elastic constants are read from the stresses, in the ground state's own method and magnetic order. The moduli are Hill's means for a dense polycrystal at 0 K. They say how a perfect crystal gives at first, and nothing of when it yields or breaks. Our DFT code, VASP or ABINIT gives the forces and stresses, and our own scripts fit the constants to them. Outside our DFT code they also relax the atoms, and they correct VASP's stress for its cutoff."}, "notes": ["Our DFT code strained the relaxed crystal, in revPBE+D3."], "values": {"bulk_modulus_in_GPa": 164, "shear_modulus_in_GPa": 61, "Young's_modulus_in_GPa": 163}, "structure": {"cell": {"a": 4.871, "b": 5.835, "c": 5.171, "beta": 91}, "sites": [["In", "2e", 0, 0.1824, 0.25], ["Nb", "2f", 0.5, 0.6782, 0.25], ["O", "4g", 0.2423, 0.1182, 0.5985], ["O", "4g", 0.2842, 0.3989, 0.0603]], "relaxed_in": "revPBE+D3", "starting_structure": "a measured one from the Crystallography Open Database"}, "notes_on_the_results": {"notes": ["Elastic constants in GPa (atoms relaxed under strains of about 1%, x along a and y in the plane of a and b): C₁₁ = 241, C₁₂ = 136, C₁₃ = 137, C₂₂ = 225, C₂₃ = 101, C₃₃ = 266, C₄₄ = 64.5, C₅₅ = 83.4, C₆₆ = 51.6, C₁₅ = 0.9, C₂₅ = −9.6, C₃₅ = 17.0, C₄₆ = −14.4.", "A polycrystal, by Hill's mean: bulk modulus 164 GPa, shear modulus 61.0 GPa, Young's modulus 163 GPa, Poisson's ratio 0.33."]}, "run_times": {"this_calculation": ["Our DFT code, revPBE+D3 relaxation in a fixed cell for the elastic constants, 5 runs (12 atoms, 120 k-points): from 7 s (2 steps) to 17 s (6 steps) on 4 vCPUs (AMD EPYC), summing to 68 s.", "Our DFT code, revPBE+D3 relaxation in a fixed cell for the elastic constants, 4 runs (12 atoms, 120 k-points): from 7 s (6 steps) to 10 s (7 steps) on 16 vCPUs (AMD EPYC), summing to 33 s.", "Together these used 13 vCPU-minutes."]}}